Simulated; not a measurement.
{"formula": "RhPd2Au", "space_group": "R-3m", "property": "optical response and colour of a metal", "method": {"name": "r²SCAN", "program": "dft", "known_error": "In our tests on 21 metals, its reflectance near 633 nm missed the measured one by 4 percentage points in the median, but by 19 to 28 in copper, TiN and AuAl₂, and in an earlier test by 38 in VN."}, "notes": ["The spectrum is that of independent particles, without local fields or spin–orbit coupling. The free electrons' damping isn't calculated, but taken as 0.1 eV. The transitions between bands are smeared by 0.1 eV, and their lifetimes, which would smooth peaks and dips, are left out.", "A reflectance is a flat surface's at normal incidence, and the colour is that of its mirror reflection in daylight. They and ε are means over polarisations. The film is free-standing and has that mean ε, and the sunlight is AM1.5G. The sphere is far smaller than the wavelength, and a value for a range is a mean over photon energy.", "r²SCAN puts the filled d bands of Au too high, so any transitions from them begin too low, in a true metal by some tenths of an eV. These are the figures of the magnetic order that is given, and can change much with that order. The plasma energy and colour can be far off if the moments are false.", "The lowest plasmon is taken as the first energy at which ε₁ rises through zero with an ε₂ under 2, or under 5 if that zero is sharp.", "The remaining notes are on the crystal's structure and ground state.", "The magnetic orders were compared without spin–orbit coupling, which is strong on Rh, and can change which is lowest.", "r²SCAN can give a metal moments that are too large, or that the real one lacks, and can choose the wrong order."], "structure": {"cell": {"a": 2.795, "c": 27.338}, "sites": [["Rh", "3a", 0, 0, 0], ["Pd", "6c", 0, 0, 0.2532], ["Au", "3b", 0, 0, 0.5]], "relaxed_in": "r²SCAN", "starting_structure": "a calculated one from the Alexandria database"}, "values": {"unscreened_plasma_energy_of_free_electrons_eV": 6.22, "least_unscreened_plasma_energy_over_polarisations_eV": 5.52, "polarisation_of_plasmon_and_onset": "across c", "lowest_plasmon_eV": null, "interband_onset_eV": null, "reflectance_percent": {"450 nm": 65, "550 nm": 69, "633 nm": 70, "650 nm": 71}, "permittivity_at_633_nm": {"ε1": -15, "ε2": 23}, "interband_ε2": {"0.5 eV": 98, "0.75 eV": 67, "1 eV": 45, "1.25 eV": 37, "1.5 eV": 32, "2 eV": 22, "3 eV": 12, "5 eV": 4.7}, "plasmonic_quality_−ε1/ε2_at_633_nm": 0.67, "colour_CIELAB": {"L*": 86, "a*": 1, "b*": 3, "C*": 3}, "sunlight_absorbed_by_an_opaque_piece_percent": 27, "daylight_through_a_10_nm_film_percent": 20, "width_of_hyperbolic_range_eV": 0.0, "absorption_of_a_small_sphere_in_water_um2_per_um3": {"400 to 700 nm": 13, "700 to 1350 nm": 3.1}, "mean_interband_ε2_from_800_to_2500_nm": 52}, "ground_state": {"method": "r²SCAN", "program": "dft", "energy_above_hull_meV_per_atom": 86, "magnetic_order": "ferromagnetic"}, "notes_on_the_results": {"notes": ["The free electrons' plasma energy is 6.22 eV (6.5 across c and 5.5 along c). The plasmon is given for light polarised across c, where the crystal conducts best. That polarisation's ε₁ first rises through zero at 7.89 eV, but with an ε₂ of 2.6 that is too damped to count as a plasmon. With such a loss a zero counts only if its width is under a fifth of its energy, and this one's width is more than that energy. That polarisation has no plasmon up to 24 eV.", "For light polarised across c, the ε₂ of the transitions between bands is already over 1 at 0.3 eV, the lowest energy that is looked at, so no onset is given.", "At 633 nm, depending on the polarisation, it reflects 69% across c and 74% along c, a contrast of 5 points.", "The absorption of a small sphere of it in water has no strong, clear peak between 0.5 and 5 eV, but rises to 110 μm² per μm³ by 5 eV. The sphere's plasmon needs ε₁ near −3.5 and a small ε₂.", "From 7.66 eV to 7.88 eV, ε₁ is negative for one polarisation and positive for another. But to count as hyperbolic it has to be larger in size than ε₂ in both, and no such range is 0.05 eV wide. Within that stretch it comes nearest at 7.75 eV, where ε is −0.07 + 2.6i across c and 0.06 + 2.4i along c."]}, "run_times": {"this_property": ["r²SCAN single point with independent-particle optics (4 atoms, 3,456 k-points, 75 bands, k·p interpolation between the k-points, spin-polarised): 5.8 min on 4 vCPUs (Intel Xeon)."]}}